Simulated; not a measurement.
{"formula": "SrIn(BF4)F2", "space_group": "P1", "property": "infrared spectrum", "method": {"name": "r²SCAN+rVV10, from the harmonic vibrations at Γ and the Born charges, with the response to a field in r²SCAN", "program": "dft", "known_error": "In our tests of r²SCAN on 200 measured infrared and Raman lines of 41 crystals, half of the frequencies were within 1.6% and nine in ten within 7%, soft ones worst, but no intensity was compared with a measurement."}, "notes": ["By symmetry, the optical modes are 24A, seen in both Raman and infrared spectra.", "Only a few kinds of bond are examined in naming a mode's motion, so it may also stretch others.", "The lines are at their harmonic, transverse frequencies. Stability away from Γ wasn't calculated. Intensities are areas, averaged over directions and for a mole of the formula as it's written. A relative one has the largest as 100. Only the main shares of the kinetic energy are given.", "The remaining notes are on the crystal's structure and ground state.", "The gap of a halide in r²SCAN+rVV10 is typically 25 to 35% too narrow, by our tests."], "caution": "Some of these results are doubtful; see the notes after them.", "structure": {"cell": {"a": 4.458, "b": 4.981, "c": 7.301, "alpha": 77.49, "beta": 75.35, "gamma": 77.27}, "sites": [["Sr", "1a", 0, 0, 0], ["In", "1a", 0.6088, 0.6736, 0.6306], ["B", "1a", 0.2712, 0.3758, 0.2059], ["F", "1a", 0.1149, 0.6022, 0.296], ["F", "1a", 0.2186, 0.4452, 0.0139], ["F", "1a", 0.154, 0.1328, 0.2919], ["F", "1a", 0.5691, 0.8795, 0.9138], ["F", "1a", 0.5938, 0.3318, 0.1966], ["F", "1a", 0.9627, 0.3489, 0.7319]], "relaxed_in": "r²SCAN+rVV10", "starting_structure": "a calculated one from the Alexandria database"}, "values": {"infrared_active_lines": 24, "strongest_line_cm-1": 1114, "its_intensity_km_per_mol": 723, "total_intensity_km_per_mol": 3222, "highest_polar_longitudinal_frequency_cm-1": 1162, "lines": [{"frequency_cm-1": 44, "symmetry": "A", "relative_intensity": 2, "raman_active": true, "kinetic_energy": "In 63%, F 26%"}, {"frequency_cm-1": 62, "symmetry": "A", "relative_intensity": 1, "raman_active": true, "kinetic_energy": "F 71%, In 21%"}, {"frequency_cm-1": 81, "symmetry": "A", "relative_intensity": 1, "raman_active": true, "kinetic_energy": "F 40%, Sr 30%, In 28%"}, {"frequency_cm-1": 84, "symmetry": "A", "relative_intensity": 4, "raman_active": true, "kinetic_energy": "F 51%, In 38%"}, {"frequency_cm-1": 99, "symmetry": "A", "relative_intensity": 1, "raman_active": true, "kinetic_energy": "F 83%"}, {"frequency_cm-1": 105, "symmetry": "A", "relative_intensity": 2, "raman_active": true, "kinetic_energy": "F 84%"}, {"frequency_cm-1": 110, "symmetry": "A", "relative_intensity": 3, "raman_active": true, "kinetic_energy": "F 76%, Sr 16%"}, {"frequency_cm-1": 140, "symmetry": "A", "relative_intensity": 7, "raman_active": true, "kinetic_energy": "F 64%, Sr 29%"}, {"frequency_cm-1": 154, "symmetry": "A", "relative_intensity": 3, "raman_active": true, "kinetic_energy": "F 86%", "motion": "turns BF₄ groups"}, {"frequency_cm-1": 167, "symmetry": "A", "relative_intensity": 2, "raman_active": true, "kinetic_energy": "F 83%"}, {"frequency_cm-1": 177, "symmetry": "A", "relative_intensity": 12, "raman_active": true, "kinetic_energy": "F 68%, Sr 28%"}, {"frequency_cm-1": 197, "symmetry": "A", "relative_intensity": 16, "raman_active": true, "kinetic_energy": "F 85%"}, {"frequency_cm-1": 218, "symmetry": "A", "relative_intensity": 16, "raman_active": true, "kinetic_energy": "F 65%, Sr 23%"}, {"frequency_cm-1": 305, "symmetry": "A", "relative_intensity": 20, "raman_active": true, "kinetic_energy": "F 86%"}, {"frequency_cm-1": 351, "symmetry": "A", "relative_intensity": 2, "raman_active": true, "kinetic_energy": "F 100%", "motion": "bends BF₄ groups"}, {"frequency_cm-1": 376, "symmetry": "A", "relative_intensity": 2, "raman_active": true, "kinetic_energy": "F 100%", "motion": "bends BF₄ groups"}, {"frequency_cm-1": 387, "symmetry": "A", "relative_intensity": 46, "raman_active": true, "kinetic_energy": "F 91%", "motion": "stretches In–F"}, {"frequency_cm-1": 516, "symmetry": "A", "relative_intensity": 0, "raman_active": true, "kinetic_energy": "F 92%", "motion": "bends BF₄ groups"}, {"frequency_cm-1": 531, "symmetry": "A", "relative_intensity": 3, "raman_active": true, "kinetic_energy": "F 92%", "motion": "bends BF₄ groups"}, {"frequency_cm-1": 539, "symmetry": "A", "relative_intensity": 1, "raman_active": true, "kinetic_energy": "F 92%", "motion": "bends BF₄ groups"}, {"frequency_cm-1": 774, "symmetry": "A", "relative_intensity": 4, "raman_active": true, "kinetic_energy": "F 97%", "motion": "stretches B–F symmetrically"}, {"frequency_cm-1": 975, "symmetry": "A", "relative_intensity": 98, "raman_active": true, "kinetic_energy": "B 79%, F 21%", "motion": "stretches B–F antisymmetrically"}, {"frequency_cm-1": 1082, "symmetry": "A", "relative_intensity": 99, "raman_active": true, "kinetic_energy": "B 78%, F 22%", "motion": "stretches B–F antisymmetrically"}, {"frequency_cm-1": 1114, "symmetry": "A", "relative_intensity": 100, "raman_active": true, "kinetic_energy": "B 80%, F 20%", "motion": "stretches B–F antisymmetrically"}]}, "ground_state": {"method": "r²SCAN+rVV10", "program": "dft", "energy_above_hull_meV_per_atom": 127, "magnetic_order": "none"}, "notes_on_the_results": {"notes": ["The second strongest line, at 1082 cm⁻¹, is 99% as strong as the strongest, so a small error could make them change places.", "The Born charges, as means over directions and each element's atoms, are 2.52 for Sr, 1.46 for In, 2.47 for B and −1.07 for F. A line's dipole needn't follow from the mean Born charges, since their principal values run from 0.88 to 1.95 for In and from −2.32 to −0.60 for F.", "The remaining notes are on the crystal's structure and ground state.", "The crystal's relaxation moved far from the starting structure."]}, "run_times": {"this_property": ["r²SCAN+rVV10 finite-difference Γ-point phonons with their ground state (9 atoms, 75 k-points): 1.9 min on 16 vCPUs (Intel Xeon).", "r²SCAN DFPT permittivity and Born charges with their ground state (9 atoms, 75 k-points, further k-points of its own for the field's response): 21 s on 16 vCPUs (Intel Xeon).", "Together these used 36 vCPU-minutes."]}}